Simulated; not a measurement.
{"formula": "CaCoOS", "space_group": "P6_3mc", "property": "piezoelectric response", "method": {"name": "r²SCAN, from the Berry phases and stresses of strained cells, the Born charges and the vibrations at Γ, at 0 K, with those charges from Berry phases, and with the electronic permittivity in HSE06, in its magnetic order and averaged over that order's domains", "program": "dft", "known_error": "In our tests of r²SCAN on three crystals like wurtzite, d₃₃ was 2 to 20% from the measured one, and a soft crystal's coefficients, or those whose electrons' and atoms' parts largely cancel, can be much further off; none of those tests was on a magnet."}, "notes": ["Perturbation theory here doesn't take r²SCAN with spin, so the electronic permittivity, on which k² and g rest in part, is HSE06's. In our tests HSE06's electronic permittivity was 5% below the measured one in MnO, and 7 to 25% below PBEsol+U's in four oxides.", "The coefficients are the independent ones of one structural domain, in Voigt's notation, with x along a and y in the plane of a and b. e is for a held strain, and d for a free crystal. Both change sign in the inverted crystal.", "The remaining notes are on the crystal's structure and ground state.", "r²SCAN can choose the wrong magnetic order, or give one to a crystal that really has none."], "caution": "The crystal's structure or ground state is in some doubt; see the notes after the results.", "structure": {"cell": {"a": 3.744, "c": 10.954}, "sites": [["Ca", "2b", "1/3", "2/3", 0], ["Co", "2a", 0, 0, 0.2341], ["O", "2a", 0, 0, 0.0641], ["S", "2b", "1/3", "2/3", 0.307]], "relaxed_in": "r²SCAN", "starting_structure": "a calculated one from the Open Quantum Materials Database"}, "values": {"largest_longitudinal_e_C_per_m2": 0.42, "largest_longitudinal_d_pC_per_N": 4.9, "largest_shear_d_pC_per_N": 8.5, "size_of_hydrostatic_d_pC_per_N": 2.9, "largest_longitudinal_g_mV_m_per_N": 48.1, "largest_thickness_coupling_k2_percent": 1.5, "largest_shear_thickness_coupling_k2_percent": 2.8, "largest_clamped_film_e31f_C_per_m2": 0.55, "largest_harvesting_figure_GPa": 3.1, "e_C_per_m2": {"e15": 0.3, "e31": 0.51, "e33": -0.06}, "d_pC_per_N": {"d15": 7.7, "d31": 3.9, "d33": -4.9}, "elastic_constants_GPa": {"C11": 140, "C12": 59.3, "C13": 54.4, "C33": 100, "C44": 38.9}}, "ground_state": {"method": "r²SCAN", "program": "dft", "energy_above_hull_meV_per_atom": 0, "magnetic_order": "antiferromagnetic"}, "notes_on_the_results": {"notes": ["The longitudinal e is largest in size along any direction 56° from c, at +0.42 C/m². Of that, −0.14 comes from the electrons with the atoms held, and +0.56 from the atoms' shifts, to which the vibration at 198 cm⁻¹ (69% Ca and 22% S, by kinetic energy) gives +0.28.", "A plate's most nearly longitudinal thickness vibration has a coupling k² of up to 1.5%, with the plate's normal along any direction 54° from c. Along it, the static permittivity with the cell held is 9.6, and the stiffness against stretching is 132 GPa. A shear thickness vibration's k² is up to 2.8%, with the normal along any direction normal to c. Its motion is along (x, y, z) = (0.00, 0.00, 1.00) if the normal lies along x, with an e of 0.30 C/m² in size and a stiffness at zero field of 38.9 GPa. The static permittivity along that normal is 8.9.", "In a film that its substrate holds in the plane, the transverse coefficient e₃₁,f, which is the charge on its faces for a stretch in the plane, is up to 0.55 C/m² in size, with the film's normal along c. With that normal, e₃₁,f is +0.55 C/m² for any stretch in the plane. Of the +0.55, −0.55 comes from the electrons with the atoms held, and +1.10 from the atoms' shifts. The harvesting figure e₃₁,f²/ε is up to 3.1 GPa, with the normal along c, where the film's relative permittivity is 11.0.", "In size, the largest longitudinal d is 4.9 pC/N, along c. The largest voltage coefficient g of a plate with electrodes on its faces, which is d over the free crystal's permittivity, both along its normal, is 48.1 mV m/N, along c. The largest shear coefficient of any cut is 8.5 pC/N in size, with the field along any direction 30° from c, and the shear in a plane that contains the field. The hydrostatic coefficient, which is the polarisation that an equal pressure on all sides gives, is 2.9 pC/N in size. For a field along the polar axis, in whichever sense gives the larger result, the least of the three principal strain coefficients is −4.0 pC/N.", "For comparison, the crystal was relaxed again and calculated wholly in PBEsol, with a U of 3.32 eV on Co. Its volume there is 0.9% smaller. Its gap on the k-mesh is then 1.83 eV. That gives a largest longitudinal e of 0.46 C/m² and d of 6.4 pC/N. That relaxation, and any run in PBEsol with phonons or Berry phases, count in this record's times, but not in its values.", "The remaining notes are on the crystal's structure and ground state.", "A non-collinear magnetic order, of which none was calculated, is likely to be lower.", "Without a U, the gap in r²SCAN of a compound with moments on an open d shell can be several times too narrow."]}, "run_times": {"this_property": ["r²SCAN finite-difference Γ-point phonons with their ground state (32 atoms, 48 k-points, spin-polarised): 14 min on 16 vCPUs (AMD EPYC).", "r²SCAN single point with Berry-phase polarisation, 32 runs (32 atoms, spin-polarised): from 38 s (75 k-points) to 2.8 min (120 k-points) on 16 vCPUs (AMD EPYC), summing to 64 min.", "HSE06 single point (32 atoms, 18 k-points, spin-polarised): 2.0 min on 16 vCPUs (AMD EPYC).", "HSE06 DFPT permittivity and Born charges with their ground state (32 atoms, 18 k-points, further k-points of its own for the field's response, spin-polarised): 13 min on 32 vCPUs (AMD EPYC).", "PBEsol+U single point, 2 runs (32 atoms, 24 k-points, spin-polarised): 47 to 53 s each on 4 vCPUs (AMD EPYC).", "PBEsol+U single point (32 atoms, 90 k-points, spin-polarised): 29 s on 16 vCPUs (AMD EPYC).", "PBEsol+U search for the lowest filling of the orbitals (32 atoms, 8 k-points, spin-polarised, light settings): 25 s on 4 vCPUs (AMD EPYC).", "PBEsol+U relaxation (32 atoms, 24 k-points, spin-polarised, 6 steps): 28 s on 16 vCPUs (AMD EPYC).", "PBEsol+U single point with band energies, 3 runs (32 atoms, 90 k-points, spin-polarised): from 45 s (bands at 7 k-points) to 91 s (bands at 45 k-points) on 16 vCPUs (AMD EPYC), summing to 3.1 min.", "PBEsol+U DFPT Γ-point phonons, permittivity and Born charges with their ground state (32 atoms, 36 k-points, further k-points of its own for the field's response, spin-polarised): 5.7 min on 16 vCPUs (AMD EPYC).", "PBEsol+U single point with Berry-phase polarisation, 7 runs (32 atoms, 75 k-points, spin-polarised): 21 to 35 s each on 16 vCPUs (AMD EPYC), summing to 3.5 min.", "Together these used 32 vCPU-hours."]}}